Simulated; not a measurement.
{"material": "amorphous Sn₅₆In₃₉Si₅ oxide", "nominal_atomic_percent": {"In": 13.9, "O": 64.35, "Si": 1.78, "Sn": 19.96}, "how_its_cells_were_made": "The learned potential PET-MAD-S 1.6 cooled 6 melts of about 100 atoms (starting temperature 3300 to 3900 K) at 73 to 86 K/ps, with its pressure corrected to DFT's, to 45% of their starting temperature, and then to 300 K in a few ps. VASP, in r²SCAN+rVV10 without spin, then relaxed each glass's atoms and volume at 0 K. Springs kept the hot anions from pairing. So fast a quench leaves more disorder than a real glass has, and the composition may really crystallise or unmix.", "cell": "Number 5 of 6. One cell's values scatter about the glass's.", "atoms_in_the_cell": {"In": 14, "O": 65, "Si": 2, "Sn": 20}, "structure": {"method": "A learned potential's quench, last relaxed in r²SCAN+rVV10 by our DFT code.", "cubic_cell_side_angstrom": 10.92, "positions_angstrom": {"In": [[3.85, 9.57, 1.85], [9.8, 6.7, 4.44], [6.54, 7.33, 7.42], [2.43, 2.98, 5.86], [1.02, 8.5, 6.4], [3.79, 6.7, 4.4], [5.63, 4.18, 9.0], [0.21, 3.25, 3.66], [3.78, 9.19, 8.79], [6.65, 3.28, 1.47], [6.13, 8.5, 0.1], [8.29, 5.69, 10.2], [9.36, 8.14, 1.22], [8.57, 9.53, 6.09]], "O": [[2.3, 1.62, 0.36], [7.76, 0.28, 7.09], [5.79, 6.88, 3.22], [4.31, 7.71, 0.78], [0.47, 3.41, 5.79], [4.43, 2.52, 9.44], [1.9, 6.41, 0.25], [4.46, 10.12, 10.75], [2.79, 9.69, 6.93], [2.19, 2.76, 3.57], [7.84, 10.18, 4.24], [2.17, 0.95, 5.73], [6.05, 9.53, 2.05], [3.64, 4.74, 8.69], [4.13, 8.76, 3.91], [0.15, 7.86, 8.27], [4.98, 0.17, 8.2], [1.68, 10.04, 1.8], [3.66, 4.65, 5.27], [7.24, 1.18, 10.13], [0.3, 5.41, 3.76], [4.7, 6.86, 6.47], [7.41, 4.78, 2.71], [6.6, 2.59, 7.88], [1.21, 5.29, 7.68], [6.99, 5.63, 8.57], [9.11, 3.0, 3.74], [7.83, 1.43, 1.86], [9.46, 0.27, 9.39], [6.23, 4.55, 5.37], [2.88, 6.03, 2.62], [10.46, 0.66, 4.0], [5.59, 8.21, 9.04], [9.82, 5.51, 8.79], [5.16, 1.82, 1.04], [0.08, 7.8, 2.58], [1.66, 9.45, 4.53], [0.13, 4.04, 1.65], [10.44, 1.34, 0.63], [8.97, 2.88, 6.74], [7.33, 6.82, 0.87], [9.99, 2.79, 8.96], [10.19, 8.61, 5.1], [2.65, 7.38, 8.78], [5.6, 4.85, 0.2], [9.13, 5.33, 5.85], [2.02, 10.53, 9.36], [10.17, 6.46, 0.23], [1.96, 2.31, 8.06], [8.36, 7.28, 3.06], [8.39, 8.47, 7.89], [7.07, 1.9, 4.92], [8.1, 9.27, 10.76], [7.08, 8.08, 5.55], [10.82, 10.3, 7.26], [2.11, 6.9, 5.7], [10.79, 9.32, 10.7], [4.95, 3.38, 3.23], [3.14, 3.92, 0.82], [9.47, 10.09, 2.04], [5.29, 10.49, 5.38], [4.57, 2.41, 5.79], [0.94, 4.21, 10.03], [3.71, 0.43, 3.06], [8.34, 3.76, 0.09]], "Si": [[4.96, 3.71, 4.83], [7.14, 6.34, 2.48]], "Sn": [[9.86, 9.3, 8.92], [8.64, 0.23, 0.43], [3.85, 5.8, 0.84], [5.94, 1.07, 6.58], [8.39, 1.71, 8.36], [8.51, 1.04, 3.68], [2.62, 3.19, 9.83], [1.06, 0.02, 0.16], [3.48, 2.28, 2.13], [10.3, 3.28, 10.91], [10.38, 4.25, 7.31], [0.88, 5.98, 1.94], [5.26, 0.9, 10.11], [1.62, 0.4, 7.57], [0.19, 9.79, 3.29], [3.07, 6.1, 7.31], [0.74, 6.32, 9.46], [6.22, 8.96, 3.97], [3.34, 10.47, 4.89], [8.0, 3.74, 5.22]]}}, "density": {"method": "The volume that VASP's r²SCAN+rVV10 gave after the learned potential's quench.", "known_error": "It was 4% from the measured density (root mean square) in 45 oxide glasses and dense films.", "g_per_cm3": 6.48}, "thermal_conductivity": {"method": "Calculated by the harmonic theory of Allen and Feldman, in r²SCAN+rVV10 without spin, by our plane-wave PAW DFT code. That relaxed the cell's atoms again at its volume, to 0.003 eV/Å, and found its force constants by perturbation theory, at 500 eV and Γ. They were interpolated to 4×4×4 wavevectors, with the long-ranged forces of the Born charges. A mode's diffusivity sums its couplings to the others by the heat flux, and we gave that sum's delta function a Gaussian's standard deviation of 1.1 meV, which is four spacings of the lower half of the modes. The modes have Bose–Einstein statistics, and the structure is frozen at every temperature. Anharmonicity, the long free paths of sound waves, any electrons' heat and a film's interfaces are left out.", "known_error": "It usually reads low, and it failed its check on films. For about 55 bulk oxide glasses at room temperature, it gave a median 0.8 of the measured value, and 0.65 to 1.1 for eight in ten. About a quarter of those were measured as diffusivities, which we multiplied by our own heat capacities. For 19 oxide and nitride films the median was 0.8 too, but that range was 0.5 to 1.6, and it predicted the changes between one laboratory's films no better than assuming none. In–Zn and In–Ga–Zn oxides read 0.45 to 0.75, and no oxide of Hf or Zr could be checked. Other temperatures are nearly unchecked, and the cold values can be much lower still, as Si₃N₄'s was at 100 K.", "at_300_k_w_per_m_k": 0.788, "along_x_y_and_z_at_300_k_w_per_m_k": [0.814, 0.739, 0.811], "by_temperature_w_per_m_k": {"100 K": 0.435, "150 K": 0.575, "200 K": 0.672, "250 K": 0.74, "300 K": 0.788, "400 K": 0.847, "500 K": 0.879, "600 K": 0.899}}, "dielectric_response": {"method": "Perturbation theory in r²SCAN+rVV10 by our DFT code, on a shifted 2×2×2 mesh, with the ions' part from the harmonic modes at Γ. One soft mode can dominate that part in a cell.", "known_error": "These weren't themselves checked against measurements. In 356 oxide cells both constants were a median 2% above those of a method in VASP, whose static constant erred by about 25% against measured oxides. That one was 1.6 to 1.8 times too high for five of nine films with much La or Zr, and only 0.4 to 0.6 of the four highest measured constants, those of Nb₂O₅, SrTa₂O₆, LaLuO₃ and a bismuth borate.", "electronic_dielectric_constant": 4.26, "static_dielectric_constant": 13.5, "mean_born_charges_e": {"In": 3.37, "O": -2.07, "Si": 3.32, "Sn": 4.05}}, "run_times": ["r²SCAN+rVV10 relaxation, perturbation theory with a field and Allen–Feldman sums in our DFT code (101 atoms): 742 s on 16 vCPUs (AMD EPYC)."]}